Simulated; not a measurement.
{"formula": "C9H11Cl3N2O5", "space_group": "P-1", "property": "electric field gradients and quadrupole couplings", "method": {"name": "r²SCAN+rVV10", "program": "dft", "known_error": "In our tests on 74 crystals, 83 quadrupole couplings of various elements lay typically 10% from the measured ones, and within 25% four times in five, though small ones can be far off."}, "notes": ["The gradients are for atoms at rest. Vzz is the tensor's principal value of largest size. A coupling is the size of eQVzz/h, for the isotope's tabulated quadrupole moment Q (Stone, IAEA, INDC(NDS)-0833, 2021). A site's number counts its element's sites in the structure's order.", "Our tests had no ²H, and no ¹⁴N in a molecule. Where water or a CH₃, NH₃ or NH₄ group turns, a measured coupling is an average, and can be far smaller.", "The remaining notes are on the crystal's structure and ground state.", "In a crystal of molecules, the gap in r²SCAN+rVV10 was typically 35 to 45% narrower than by G₀W₀ in our tests."], "caution": "Some of these results are doubtful; see the notes after them.", "structure": {"cell": {"a": 6.7, "b": 8.074, "c": 12.219, "alpha": 101.8, "beta": 94.19, "gamma": 96.4}, "sites": [["C", "2i", 0.0943, 0.1788, 0.1716], ["C", "2i", 0.2392, 0.0832, 0.5218], ["C", "2i", 0.2517, 0.2015, 0.0848], ["C", "2i", 0.2587, 0.2453, 0.5893], ["C", "2i", 0.2991, 0.9509, 0.5679], ["C", "2i", 0.337, 0.2775, 0.7019], ["C", "2i", 0.3462, 0.4508, 0.7755], ["C", "2i", 0.3818, 0.9772, 0.6784], ["C", "2i", 0.3993, 0.1407, 0.7434], ["H", "2i", 0.057, 0.6662, 0.0571], ["H", "2i", 0.1616, 0.5055, 0.0693], ["H", "2i", 0.179, 0.0582, 0.4347], ["H", "2i", 0.2136, 0.3504, 0.5547], ["H", "2i", 0.2183, 0.4542, 0.8264], ["H", "2i", 0.3363, 0.5468, 0.7251], ["H", "2i", 0.3838, 0.2219, 0.9149], ["H", "2i", 0.3798, 0.7446, 0.1251], ["H", "2i", 0.4304, 0.8729, 0.7121], ["H", "2i", 0.4813, 0.9419, 0.12], ["H", "2i", 0.5158, 0.5134, 0.1672], ["O", "2i", 0.1559, 0.6249, 0.1036], ["O", "2i", 0.2068, 0.2902, 0.0152], ["O", "2i", 0.2192, 0.7599, 0.3981], ["O", "2i", 0.3124, 0.6611, 0.5432], ["O", "2i", 0.4085, 0.1361, 0.094], ["N", "2i", 0.2756, 0.7787, 0.4982], ["N", "2i", 0.4837, 0.1708, 0.8598], ["Cl", "2i", 0.1068, 0.9857, 0.2182], ["Cl", "2i", 0.1568, 0.3564, 0.2875], ["Cl", "2i", 0.1557, 0.8234, 0.8882]], "relaxed_in": "r²SCAN+rVV10", "starting_structure": "a measured one from the Crystallography Open Database"}, "values": {"sites": {"C1": {"Vzz_1e21_V_per_m2": -3.1, "asymmetry": 0.02}, "C2": {"Vzz_1e21_V_per_m2": 3.33, "asymmetry": 0.28}, "C3": {"Vzz_1e21_V_per_m2": 3.24, "asymmetry": 0.23}, "C4": {"Vzz_1e21_V_per_m2": 2.94, "asymmetry": 0.12}, "C5": {"Vzz_1e21_V_per_m2": -2.87, "asymmetry": 0.79}, "C6": {"Vzz_1e21_V_per_m2": 3.38, "asymmetry": 0.19}, "C7": {"Vzz_1e21_V_per_m2": 0.97, "asymmetry": 0.53}, "C8": {"Vzz_1e21_V_per_m2": 2.97, "asymmetry": 0.2}, "C9": {"Vzz_1e21_V_per_m2": -2.82, "asymmetry": 0.58}, "H1": {"Vzz_1e21_V_per_m2": 3.88, "asymmetry": 0.13, "isotope": "2H", "quadrupole_coupling_size_MHz": 0.268, "highest_NQR_line_MHz": 0.21}, "H2": {"Vzz_1e21_V_per_m2": 3.62, "asymmetry": 0.14, "isotope": "2H", "quadrupole_coupling_size_MHz": 0.25, "highest_NQR_line_MHz": 0.196}, "H3": {"Vzz_1e21_V_per_m2": 2.85, "asymmetry": 0.04, "isotope": "2H", "quadrupole_coupling_size_MHz": 0.197, "highest_NQR_line_MHz": 0.15}, "H4": {"Vzz_1e21_V_per_m2": 2.81, "asymmetry": 0.07, "isotope": "2H", "quadrupole_coupling_size_MHz": 0.194, "highest_NQR_line_MHz": 0.149}, "H5": {"Vzz_1e21_V_per_m2": 2.73, "asymmetry": 0.03, "isotope": "2H", "quadrupole_coupling_size_MHz": 0.188, "highest_NQR_line_MHz": 0.143}, "H6": {"Vzz_1e21_V_per_m2": 2.78, "asymmetry": 0.05, "isotope": "2H", "quadrupole_coupling_size_MHz": 0.192, "highest_NQR_line_MHz": 0.146}, "H7": {"Vzz_1e21_V_per_m2": 2.45, "asymmetry": 0.04, "isotope": "2H", "quadrupole_coupling_size_MHz": 0.169, "highest_NQR_line_MHz": 0.129}, "H8": {"Vzz_1e21_V_per_m2": 1.95, "asymmetry": 0.03, "isotope": "2H", "quadrupole_coupling_size_MHz": 0.135, "highest_NQR_line_MHz": 0.102}, "H9": {"Vzz_1e21_V_per_m2": 2.82, "asymmetry": 0.05, "isotope": "2H", "quadrupole_coupling_size_MHz": 0.195, "highest_NQR_line_MHz": 0.149}, "H10": {"Vzz_1e21_V_per_m2": 2.55, "asymmetry": 0.06, "isotope": "2H", "quadrupole_coupling_size_MHz": 0.176, "highest_NQR_line_MHz": 0.135}, "H11": {"Vzz_1e21_V_per_m2": 2.81, "asymmetry": 0.05, "isotope": "2H", "quadrupole_coupling_size_MHz": 0.194, "highest_NQR_line_MHz": 0.148}, "O1": {"Vzz_1e21_V_per_m2": -14.0, "asymmetry": 0.82, "isotope": "17O", "quadrupole_coupling_size_MHz": 8.68, "highest_NQR_line_MHz": 2.36}, "O2": {"Vzz_1e21_V_per_m2": -11.8, "asymmetry": 0.7, "isotope": "17O", "quadrupole_coupling_size_MHz": 7.33, "highest_NQR_line_MHz": 2.04}, "O3": {"Vzz_1e21_V_per_m2": -22.3, "asymmetry": 0.65, "isotope": "17O", "quadrupole_coupling_size_MHz": 13.8, "highest_NQR_line_MHz": 3.87}, "O4": {"Vzz_1e21_V_per_m2": -22.1, "asymmetry": 0.68, "isotope": "17O", "quadrupole_coupling_size_MHz": 13.7, "highest_NQR_line_MHz": 3.81}, "O5": {"Vzz_1e21_V_per_m2": -13.3, "asymmetry": 0.4, "isotope": "17O", "quadrupole_coupling_size_MHz": 8.25, "highest_NQR_line_MHz": 2.4}, "N1": {"Vzz_1e21_V_per_m2": -2.3, "asymmetry": 0.06, "isotope": "14N", "quadrupole_coupling_size_MHz": 1.14, "highest_NQR_line_MHz": 0.871}, "N2": {"Vzz_1e21_V_per_m2": 2.97, "asymmetry": 0.3, "isotope": "14N", "quadrupole_coupling_size_MHz": 1.47, "highest_NQR_line_MHz": 1.21}, "Cl1": {"Vzz_1e21_V_per_m2": 38.6, "asymmetry": 0.03, "Vzz_axis": "towards a neighbouring C", "isotope": "35Cl", "quadrupole_coupling_size_MHz": 76.2, "highest_NQR_line_MHz": 38.1}, "Cl2": {"Vzz_1e21_V_per_m2": 39.4, "asymmetry": 0.03, "Vzz_axis": "towards a neighbouring C", "isotope": "35Cl", "quadrupole_coupling_size_MHz": 77.8, "highest_NQR_line_MHz": 38.9}, "Cl3": {"Vzz_1e21_V_per_m2": 38.4, "asymmetry": 0.02, "Vzz_axis": "towards a neighbouring C", "isotope": "35Cl", "quadrupole_coupling_size_MHz": 75.9, "highest_NQR_line_MHz": 38.0}}}, "ground_state": {"method": "r²SCAN+rVV10", "program": "dft", "energy_above_hull_meV_per_atom": 343, "magnetic_order": "none"}, "notes_on_the_results": {"notes": ["By Löwdin's projections, Cl1's p orbital along the axis of Vzz holds 1.23 electrons, and the two across it 1.94 each on average; Cl2's p orbital along the axis of Vzz holds 1.22 electrons, and the two across it 1.94 each on average; Cl3's p orbital along the axis of Vzz holds 1.23 electrons, and the two across it 1.94 each on average. These counts move charge from anions to cations, so they compare only between sites with like neighbours, and to about 0.03 electron. In our tests such counts followed large changes of a gradient, but not always those of about 10%.", "Where the asymmetry is near 1, Vzz's sign and axis say little.", "The remaining notes are on the crystal's structure and ground state.", "Its volume ends 7% smaller than in the measured structure from which it began. The calculation leaves out thermal and zero-point expansion."]}, "run_times": {"this_property": ["r²SCAN+rVV10 single point with electric field gradients (60 atoms, 72 k-points): 56 s on 16 vCPUs (Intel Xeon).", "r²SCAN+rVV10 single point (60 atoms, 72 k-points): 65 s on 16 vCPUs (Intel Xeon).", "Together these used 32 vCPU-minutes."]}}